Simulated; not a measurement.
{"film": "amorphous Ga–Zn oxide (Ga:Zn = 2:1)", "defect": "one added H", "method": "Plane-wave PAW DFT in VASP 6.6.1, with the potentials In_d, Ga_d_GW, Zn, O and H, at 450 eV, in a periodic amorphous cell of about 72 metal atoms, made self-consistent at the one k-point (¼, ¼, ¼). Each run begins with a rough one in PBEsol, which in a charged cell gives a BRMIX warning, as it starts from neutral atoms. Every run is a single point at a structure that r²SCAN relaxed in our DFT code, in a cell that a learned potential had quenched. A defect's structure is a minimum from a search about one site. It needn't be the lowest there, nor its charge the stable one. The cell has one defect for about 100 O, and a uniform background cancels any charge. Its O are matched to the perfect film's by the least movement, which also names any vacant site, and a distance from the defect is from the nearest of that site and its H. r²SCAN and LAK are meta-GGAs, and HSE06 is a screened hybrid. A quadrupole coupling, as NMR sees it, is C_Q = eQV_zz/h, where V_zz is the largest principal value in size of the electric field gradient at the nucleus, with the atoms at rest and no spin. η is that tensor's asymmetry, from 0 to 1, and near 1 the sign of C_Q means little. Q is 2.85783 for ²H, −25.58 for ¹⁷O, 772 for ¹¹⁵In, 107 for ⁷¹Ga and 122 for ⁶⁷Zn, in mb (Pyykkö, Mol. Phys. 116, 1328, 2018), the last good to 8%. The cores are frozen, so their polarisation is left out. The atoms described are any H, any hydroxyl's O, the nearest metal to any H on metal and, where electrons are trapped, the nearby metal or pair of metals whose spheres gain most s electrons in r²SCAN. Beside an H, those must also match the metals that hold the electrons in our DFT code. If that leaves no O or no metal, the most changed one is added, which is that within 4 Å whose 1s level the defect moves most, up or down. In, Ga and Zn count as bonded to O within 2.65, 2.35 and 2.5 Å, and to H within 2.45, 2.2 and 2.25, and H to O within 1.3.", "film's_making": "The film is modelled by 8 cubic, periodic and stoichiometric cells of 168 atoms, with no surface and no hydrogen of their own. A learned potential cooled each from a melt, at 10 K/ps from 1,900 to 700 K, at no pressure. r²SCAN relaxed the cells to zero pressure, though a cube keeps a shear stress of about 1 GPa, and aged them: it put a vacancy (neutral, and +2) or a proton at each O, or a hydride beside each metal atom, relaxed, undid that and relaxed again, and kept any form that was over 0.04 eV lower with no O–O or metal–metal bond. A wider search can still find lower ones. A sputtered or ALD film isn't made so, and its structure may differ.", "known_errors": "Against PySCF's r²SCAN with all electrons in 11 small molecules, the gradients at In, Ga and Zn were on average 10 to 12% too small with the usual potentials, and 2 to 4% with semicore ones, which free the next s and p shells. With either they were about 4% too small at O, and 3% too large at H. In four cells of amorphous InGaZnO₄, semicore potentials raised In's by 10%, Ga's by 9% and Zn's by 4%. No value here is corrected for that. In five defects' cells with the usual potentials, a cutoff of 600 eV or four k-points moved an element's in r²SCAN by under 1% on average. No larger cell was tried, and no second code has repeated a film.", "lab_check": "Against seven measured couplings of Zn, Ga and O in crystalline oxides and hydroxides, r²SCAN's median miss was 20%, which misses our bar of 15%, LAK's 20% and HSE06's 18%. r²SCAN's were 20 to 26% too small at three Ga, 43% at the one Zn, and up to 17% too large at three O. With semicore potentials, which we tried afterwards, its median miss was 18%. We found none at In or H, or in a film.", "series": "Quadrupole couplings: added H atoms in amorphous Ga–Zn oxide (Ga:Zn = 2:1)", "cell": {"name": "cell 6, site 112", "atoms_with_no_defect": "Ga48 Zn24 O96", "side_Å": 12.84, "film's_density_g/cm³": 5.08}, "charge": "−1", "hydrogen_is": "H on metal", "atoms_within_4_Å_of_the_defect_or_described_below,_by_their_numbers_in_this_cell,_xyz_in_Å": "H 168: 0.00 0.00 0.00; Ga 1: 0.79 1.24 0.71; Zn 59: -0.32 -1.26 -1.19; O 76: -0.43 -2.43 0.49; O 140: 0.44 2.61 -0.46; O 112: -0.05 1.29 2.37; O 166: -0.43 0.09 -2.72; O 127: 2.57 0.83 0.82; Ga 34: 0.29 1.89 -2.28; Ga 4: 0.82 -2.31 1.89; O 156: 1.95 0.93 -2.36; Ga 29: -1.91 1.16 2.32; O 123: -0.46 -1.55 2.90; O 159: -2.72 -0.45 1.87; O 153: 1.15 -2.21 -2.24; Ga 36: -1.90 -2.12 1.78; O 75: -2.58 2.00 0.76; Zn 54: 3.18 0.40 -1.01; Zn 65: -3.40 0.12 0.22; O 134: 2.57 -1.89 1.81; Ga 14: 1.45 -0.61 -3.35; O 151: -1.48 -2.66 -2.13; O 147: -1.51 2.66 -2.30; O 154: -3.55 -0.18 -1.60; Ga 15: -2.21 3.21 -0.68; Ga 33: 3.42 -0.26 2.04", "about_this_form": ["This form came from a search for H on metal, which usually isn't the lowest at this charge: in r²SCAN a hydroxyl beside a metal–metal bond is often lower.", "The film doesn't go back once this defect is undone, so its changes include a lasting rearrangement."], "nuclei": [{"nucleus": "²H of atom 168", "is": "an H on metal", "neighbours_(and_how_many_O_each_metal_has)": "Ga at 1.63 Å (3 O), Zn at 1.76 Å (4 O); nearest O at 2.52 and 2.69 Å", "C_Q_MHz": {"r²SCAN": 0.088, "LAK": 0.091, "HSE06": 0.091}, "η": {"r²SCAN": 0.05, "LAK": 0.05, "HSE06": 0.06}}, {"nucleus": "¹⁷O of atom 156", "is": "the most changed O within 4 Å", "neighbours_(and_how_many_O_each_metal_has)": "Ga at 1.89 Å (5 O), Zn at 1.91 Å (4 O), Ga at 1.92 Å (5 O)", "from_the_defect_Å": 3.2, "in_the_perfect_film": "Ga at 1.82 Å (4 O), Ga at 1.85 Å (4 O), Zn at 2.00 Å (4 O)", "moved_from_there_Å": 0.48, "in_the_perfect_film_in_r²SCAN": {"C_Q_MHz": 5.37, "η": 0.83}, "C_Q_MHz": {"r²SCAN": 4.5, "LAK": 4.2, "HSE06": 4.63}, "η": {"r²SCAN": 0.23, "LAK": 0.22, "HSE06": 0.24}}, {"nucleus": "⁷¹Ga of atom 1", "is": "the nearest metal to an H on metal", "neighbours": "O at 1.83, 1.83 and 1.86 Å; H at 1.63 Å; nearest metal Zn at 3.07 Å", "from_the_defect_Å": 1.63, "in_the_perfect_film": "O at 1.86, 1.89, 1.90, 2.06 and 2.09 Å; nearest metal Ga at 2.78 Å", "moved_from_there_Å": 1.37, "in_the_perfect_film_in_r²SCAN": {"C_Q_MHz": 21.7, "η": 0.3}, "C_Q_MHz": {"r²SCAN": 10.8, "LAK": 10.8, "HSE06": 11.3}, "η": {"r²SCAN": 0.79, "LAK": 0.79, "HSE06": 0.79}}], "other_atoms_within_4_Å": {"columns": "the atom (and its neighbours), its distance from the defect in Å, C_Q in MHz in the perfect film in r²SCAN, the same here in r²SCAN, LAK and HSE06, and η here in r²SCAN", "rows": ["Zn 59 (4 O and 1 H, was 4 O) 1.76 23.2 19.8 20.5 20.3 0.41", "O 76 (Ga2Zn, was Ga2Zn2) 2.52 2.45 3.59 3.47 3.66 0.47", "O 140 (Ga2Zn) 2.69 4.98 4.98 4.66 5.15 0.32", "O 112 (Ga3) 2.70 5.74 6.83 6.46 7.02 0.04", "O 166 (Ga2Zn2, was GaZn2) 2.75 4.06 2.33 2.16 2.37 0.93", "O 127 (Ga2Zn) 2.82 5.64 5.52 5.17 5.67 0.53", "Ga 34 (5 O, was 4 O) 2.98 12.0 -16.1 -16.1 -16.6 0.36", "Ga 4 (4 O) 3.10 -29.6 -22.7 -22.7 -23.9 0.36", "Ga 29 (4 O) 3.22 22.9 15.7 15.7 16.4 0.81", "O 123 (Ga2Zn) 3.32 4.83 4.57 4.34 4.69 0.69", "O 159 (Ga2Zn) 3.33 -3.56 2.94 2.74 3.07 0.97", "O 153 (Ga2Zn2) 3.35 -2.40 -2.85 -2.75 -2.95 0.80", "Ga 36 (5 O) 3.35 -4.6 -9.0 -8.9 -9.2 0.85", "O 75 (Ga3Zn) 3.36 2.89 -3.21 -3.01 -3.36 0.77", "Zn 54 (4 O) 3.36 -22.4 19.3 19.6 19.6 0.39", "Zn 65 (4 O) 3.40 28.7 -34.9 -34.9 -36.8 0.41", "O 134 (Ga3) 3.67 5.88 6.22 5.86 6.40 0.30", "Ga 14 (5 O, was 4 O) 3.70 -16.0 15.0 15.0 15.5 0.39", "O 151 (GaZn3) 3.72 -2.57 -3.24 -3.12 -3.32 0.90", "O 147 (Ga3) 3.82 6.67 6.24 5.82 6.45 0.48", "O 154 (GaZn2) 3.90 3.79 3.79 3.47 3.97 0.13", "Ga 15 (4 O) 3.96 21.6 17.8 17.8 18.3 0.37", "Ga 33 (4 O) 3.99 -16.1 -19.0 -19.1 -19.9 0.27"]}, "run_times": ["r²SCAN ground state, with core levels and field gradients, in VASP, 2 runs (168 to 169 atoms): 411 to 596 s each on 16 vCPUs (AMD EPYC, Intel Xeon).", "LAK ground state, with core levels and field gradients, in VASP (169 atoms): 642 s on 16 vCPUs (Intel Xeon).", "HSE06 ground state, with core levels and field gradients, in VASP (169 atoms): 4,928 s on 16 vCPUs (AMD EPYC)."]}